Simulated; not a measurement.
{"formula": "Ni2CoGe", "space_group": "P4/mmm", "property": "altermagnetism and spin splitting", "method": {"name": "r²SCAN", "program": "dft", "known_error": "Its classing of a given order agreed with a second analysis for all 137 antiferromagnets in our tests, so it is as sure as the calculated order and structure."}, "notes": ["The remaining notes are on the crystal's structure and ground state.", "r²SCAN puts the magnetic metals Cr, Fe and Co too low in energy beside many of their compounds, so one that has been made can seem unstable, most of all where that element is among its competing phases.", "r²SCAN can give a metal moments that are too large, or that the real one lacks, and can choose the wrong order."], "caution": "The crystal's structure or ground state is in some doubt; see the notes after the results.", "values": {"is_altermagnet": false, "largest_spin_moment_within_a_sphere_μB": 1.63}, "structure": {"cell": {"a": 3.558, "c": 3.561}, "sites": [["Ni", "2e", 0, 0.5, 0.5], ["Co", "1a", 0, 0, 0], ["Ge", "1c", 0.5, 0.5, 0]], "relaxed_in": "r²SCAN", "starting_structure": "a calculated one from the Alexandria database"}, "ground_state": {"method": "r²SCAN", "program": "dft", "energy_above_hull_meV_per_atom": 69, "magnetic_order": "antiferromagnetic"}, "notes_on_the_results": {"notes": ["In the calculated order, spins are opposed in 1/3 of the Co–Co pairs at 3.56 Å and in 2/3 at 5.03 Å. The real crystal's pattern can be another.", "It isn't an altermagnet, since a translation takes one spin's atoms to the other's, which makes the two spins' bands the same at every k-point. None of the orders that were searched is one.", "The remaining notes are on the crystal's structure and ground state.", "In its magnetic order, a distortion strains the crystal by up to 2.7%, which is averaged out in the structure that is given."]}}